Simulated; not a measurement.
{"formula": "Ba4Ta2O9", "space_group": "C2/c", "property": "effective masses", "method": {"name": "r²SCAN without spin–orbit coupling or phonons, as the bare bands' conductivity masses, averaged over each edge's carriers at 300 K", "program": "The DFT code and BoltzTraP2 26.3.1", "known_error": "We have no test on bands as narrow as its holes', whose masses depend strongly on the functional, and whose real carriers often hop as small polarons, while in our tests the electrons' masses of 12 semiconductors were 8% off HSE06's."}, "notes": ["A carrier's mass is the harmonic mean over directions.", "The distance to the next band is the least at one k-point, among the states within 0.1 eV of the edge.", "Spin–orbit coupling on its heavy atoms can change the masses markedly.", "Coordinates of k are in the reciprocal axes of the conventional cell.", "The remaining notes are on the crystal's structure and ground state.", "In a wide-gap oxide of Ti, V, Nb, Ta, Mo or W, the gap in r²SCAN is typically 0 to 15% below the measured edge of absorption, by our tests."], "caution": "The crystal's structure or ground state is in some doubt; see the notes after the results.", "values": {"electron_mass_mₑ": 0.8, "electron_masses_by_direction_mₑ": {"at 2° from [10−1]": 0.55, "along b": 0.59, "at 27° from [101]": 4.0}, "electron_density_of_states_mass_mₑ": 1.2, "effective_density_of_conduction_states_at_300_K_per_cm3": 3.4e+19, "conduction_bottom_at": "Γ", "distance_to_the_next_conduction_band_eV": 0.12, "hole_mass_mₑ": 3.5, "hole_masses_by_direction_mₑ": {"at 2° from the normal to the bc plane": 2.3, "along b": 3.0, "at 2° from c": 12}, "hole_density_of_states_mass_mₑ": 5.6, "effective_density_of_valence_states_at_300_K_per_cm3": 3.3e+20, "valence_top_at": "zone-boundary point k = (0.5, 0.5, 0)", "distance_to_the_next_valence_band_eV": 0.01}, "structure": {"cell": {"a": 10.234, "b": 6.029, "c": 16.181, "beta": 90.51}, "sites": [["Ba", "4a", 0, 0, 0], ["Ba", "4e", 0, 0.0138, 0.25], ["Ba", "8f", 0.165, 0.4864, 0.614], ["Ta", "8f", 0.1683, 0.487, 0.831], ["O", "4e", 0, 0.4774, 0.25], ["O", "8f", 0.0697, 0.2537, 0.8805], ["O", "8f", 0.1136, 0.2889, 0.4041], ["O", "8f", 0.173, 0.0782, 0.1131], ["O", "8f", 0.241, 0.2208, 0.7435]], "relaxed_in": "r²SCAN", "starting_structure": "a calculated one from the Materials Project"}, "ground_state": {"method": "r²SCAN", "program": "dft", "energy_above_hull_meV_per_atom": 20, "magnetic_order": "none"}, "notes_on_the_results": {"notes": ["The remaining notes are on the crystal's structure and ground state.", "The crystal's relaxation began in space group P2_1/c with 60 atoms in the primitive cell, and ended within 0.03 Å of the higher symmetry of space group C2/c.", "The crystal lies 20 meV per atom above another structure of this formula, one from the Materials Project in space group P6_3/m."]}, "run_times": {"this_property": ["r²SCAN single point with band energies, 6 runs (30 atoms, 24 k-points): from 23 s (bands at 262 k-points) to 2.6 min (bands at 320 k-points) on 16 vCPUs, summing to 7.6 min.", "BoltzTraP2, band interpolation and Boltzmann transport (30 atoms, 18 bands, 671 irreducible k-points): 24 s on 4 vCPUs (Intel Xeon).", "Together these used 2.1 vCPU-hours."]}}